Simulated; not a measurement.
{"formula": "La6Zn2In", "space_group": "Immm", "property": "electric field gradients and quadrupole couplings", "method": {"name": "r²SCAN", "program": "dft", "known_error": "In our tests on 74 crystals, 83 quadrupole couplings of various elements lay typically 10% from the measured ones, and within 25% four times in five, though small ones can be far off."}, "notes": ["The gradients are for atoms at rest. Vzz is the tensor's principal value of largest size. A coupling is the size of eQVzz/h, for the isotope's tabulated quadrupole moment Q (Stone, IAEA, INDC(NDS)-0833, 2021). A site's number counts its element's sites in the structure's order.", "Spin–orbit coupling is left out, which can move the gradients at and beside In. In our tests it moved some heavy elements' by next to nothing, and Bi's in Bi₂Se₃ by over half."], "caution": "Some of these results are doubtful; see the notes after them.", "structure": {"cell": {"a": 10.278, "b": 10.225, "c": 10.875}, "sites": [["La", "8l", 0, 0.2179, 0.1861], ["La", "8m", 0.2945, 0, 0.2399], ["La", "8n", 0.3115, 0.2743, 0], ["Zn", "4e", 0.1288, 0, 0], ["Zn", "4i", 0, 0, 0.3812], ["In", "2b", 0, 0.5, 0.5], ["In", "2d", 0.5, 0, 0.5]], "relaxed_in": "r²SCAN", "starting_structure": "a calculated one from the Alexandria database"}, "values": {"sites": {"La1": {"Vzz_1e21_V_per_m2": 8.0, "asymmetry": 0.97, "isotope": "139La", "quadrupole_coupling_size_MHz": 39.9, "highest_NQR_line_MHz": 7.68}, "La2": {"Vzz_1e21_V_per_m2": 12.8, "asymmetry": 0.21, "isotope": "139La", "quadrupole_coupling_size_MHz": 63.8, "highest_NQR_line_MHz": 13.6}, "La3": {"Vzz_1e21_V_per_m2": -11.4, "asymmetry": 0.46, "isotope": "139La", "quadrupole_coupling_size_MHz": 57.0, "highest_NQR_line_MHz": 11.9}, "Zn1": {"Vzz_1e21_V_per_m2": -3.23, "asymmetry": 0.35, "isotope": "67Zn", "quadrupole_coupling_size_MHz": 9.52, "highest_NQR_line_MHz": 2.79}, "Zn2": {"Vzz_1e21_V_per_m2": -3.88, "asymmetry": 0.98, "isotope": "67Zn", "quadrupole_coupling_size_MHz": 11.4, "highest_NQR_line_MHz": 3.04}, "In1": {"Vzz_1e21_V_per_m2": -3.32, "asymmetry": 0.07, "Vzz_axis": "along a", "isotope": "115In", "quadrupole_coupling_size_MHz": 62.0, "highest_NQR_line_MHz": 10.3}, "In2": {"Vzz_1e21_V_per_m2": -1.95, "asymmetry": 0.29, "Vzz_axis": "along c", "isotope": "115In", "quadrupole_coupling_size_MHz": 36.5, "highest_NQR_line_MHz": 6.04}}}, "ground_state": {"method": "r²SCAN", "program": "dft", "energy_above_hull_meV_per_atom": 59, "magnetic_order": "none"}, "notes_on_the_results": {"notes": ["By Löwdin's projections, In1's p orbital along the axis of Vzz holds 0.84 electrons, and the two across it 0.79 each on average; In2's p orbital along the axis of Vzz holds 0.80 electrons, and the two across it 0.86 each on average. These counts move charge from anions to cations, so they compare only between sites with like neighbours, and to about 0.03 electron. In our tests an imbalance of under 0.2 electron followed the gradient poorly.", "At La1, La2, La3, Zn1 and Zn2, a coarser mesh of k-points may change the gradient by up to a quarter, or by 0.04 × 10²¹ V/m² where it is small.", "Where the asymmetry is near 1, Vzz's sign and axis say little."]}, "run_times": {"this_property": ["r²SCAN single point with electric field gradients, 2 runs (18 atoms): 23 s (192 k-points) and 32 s (7×7×7 k-mesh) on 16 vCPUs (AMD EPYC).", "r²SCAN single point (18 atoms, 192 k-points): 29 s on 16 vCPUs (AMD EPYC).", "Together these used 22 vCPU-minutes."]}}